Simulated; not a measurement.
{"formula": "Ti4VMn5", "space_group": "P4/mmm", "property": "magnetic moments under pressure", "method": {"name": "r²SCAN, from cells of slightly less and more volume with the shape and atoms relaxed, at 0 K", "program": "dft", "known_error": "In our tests of r²SCAN on three strongly magnetic metals, the net moment's fall with pressure was within 12% of the measured one in two of them, but three times too small in YFe₂, and in 29 crystals whose d ln m/d ln V was 1 or more, another meta-GGA found no magnetic order in half, and typically differed by a factor of two in the rest."}, "notes": ["r²SCAN can give V, Cr or Mn moments that are too large, or that the real metal lacks, and may then make it far too soft. In one test, on ten metals in which a third or more of the atoms were of those elements and had at least 1 μB, three bulk moduli were 24 to 43% below the measured ones, and the rest within 18%.", "The remaining notes are on the crystal's structure and ground state.", "r²SCAN can give a metal moments that are too large, or that the real one lacks, and can choose the wrong order."], "structure": {"cell": {"a": 3.008, "c": 15.14}, "sites": [["Ti", "2g", 0, 0, 0.2019], ["Ti", "2g", 0, 0, 0.3951], ["V", "1a", 0, 0, 0], ["Mn", "1d", 0.5, 0.5, 0.5], ["Mn", "2h", 0.5, 0.5, 0.0945], ["Mn", "2h", 0.5, 0.5, 0.2987]], "relaxed_in": "r²SCAN", "starting_structure": "a calculated one from the Alexandria database"}, "values": {"log_moment_slope_with_log_volume": 3.24, "hydrostatic_bulk_modulus_GPa": 84.8}, "ground_state": {"method": "r²SCAN", "program": "dft", "energy_above_hull_meV_per_atom": 1, "magnetic_order": "ferrimagnetic"}, "notes_on_the_results": {"notes": ["With 2% less and more volume (steps of 0.02 in ln V), and the shape and atoms relaxed, in the same magnetic order, the pressure changes by +1.91 and −1.48 GPa, which is a bulk modulus of 84.8 GPa. Each 1% of volume changes a by 0.35% and c by 0.30%.", "The integral of the spin density's size, which is 1.75 μB per atom, changes by −6.24% when squeezed and by +6.72% when stretched, so d ln m/d ln V is 3.24. The net moment changes by −0.171 and +0.255 μB per formula unit."]}, "run_times": {"this_property": ["r²SCAN relaxation in a fixed cell, 7 runs (10 atoms, 676 k-points, spin-polarised): from 21 s (3 steps) to 40 s (4 steps) on 16 vCPUs (AMD EPYC), summing to 3.1 min."]}}